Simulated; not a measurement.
{"formula": "Y8P3Te4Se", "space_group": "R-3m", "property": "optical response and colour of a metal", "method": {"name": "r²SCAN+rVV10", "program": "dft", "known_error": "In our tests on 21 metals, its reflectance near 633 nm missed the measured one by 4 percentage points in the median, but by 19 to 28 in copper, TiN and AuAl₂, and in an earlier test by 38 in VN."}, "notes": ["The spectrum is that of independent particles, without local fields or spin–orbit coupling. The free electrons' damping isn't calculated, but taken as 0.1 eV. The transitions between bands are smeared by 0.1 eV, and their lifetimes, which would smooth peaks and dips, are left out.", "A reflectance is a flat surface's at normal incidence, and the colour is that of its mirror reflection in daylight. They and ε are means over polarisations. The film is free-standing and has that mean ε, and the sunlight is AM1.5G. The sphere is far smaller than the wavelength, and a value for a range is a mean over photon energy. The dip is the lowest clear local minimum from 390 to 750 nm, and its place is only rough.", "The lowest plasmon is taken as the first energy at which ε₁ rises through zero with an ε₂ under 2, or under 5 if that zero is sharp. The strongest peak of energy loss can lie far higher. Over 8 eV ε₁ often grazes zero, so the plasmon can be many eV wide, and another zero could have counted. Its energy hasn't been tested against measurement."], "structure": {"cell": {"a": 8.249, "c": 21.057}, "sites": [["Y", "6c", 0, 0, 0.2364], ["Y", "18h", 0.1609, 0.8391, 0.096], ["P", "9d", 0.5, 0, 0.5], ["Te", "3a", 0, 0, 0], ["Te", "9e", 0.5, 0, 0], ["Se", "3b", 0, 0, 0.5]], "relaxed_in": "r²SCAN+rVV10", "starting_structure": "a calculated one from the Alexandria database"}, "values": {"unscreened_plasma_energy_of_free_electrons_eV": 3.18, "least_unscreened_plasma_energy_over_polarisations_eV": 2.14, "polarisation_of_plasmon_and_onset": "across c", "lowest_plasmon_eV": 16.35, "interband_onset_eV": null, "reflectance_percent": {"450 nm": 26, "550 nm": 25, "633 nm": 25, "650 nm": 26}, "permittivity_at_633_nm": {"ε1": 3.2, "ε2": 6.0}, "dip_in_reflectance": {"wavelength_nm": 570, "reflectance_percent": 25}, "interband_ε2": {"0.5 eV": 25, "0.75 eV": 12, "1 eV": 6.1, "1.25 eV": 3.5, "1.5 eV": 4.9, "2 eV": 5.8, "3 eV": 5.2, "5 eV": 9.5}, "colour_CIELAB": {"L*": 57, "a*": 0, "b*": 0, "C*": 0}, "sunlight_absorbed_by_an_opaque_piece_percent": 59, "daylight_through_a_10_nm_film_percent": 56, "width_of_hyperbolic_range_eV": 0.59, "absorption_of_a_small_sphere_in_water_um2_per_um3": {"400 to 700 nm": 14, "700 to 1350 nm": 14}, "mean_interband_ε2_from_800_to_2500_nm": 9.1}, "ground_state": {"method": "r²SCAN+rVV10", "program": "dft", "energy_above_hull_meV_per_atom": 7, "magnetic_order": "none"}, "notes_on_the_results": {"notes": ["The free electrons' plasma energy is 3.18 eV (3.6 across c and 2.1 along c). The plasmon is given for light polarised across c, where the crystal conducts best. That polarisation's ε₁ first rises through zero at 1.69 eV, but with an ε₂ of 3.9 that is too damped to count as a plasmon. With such a loss a zero counts only if its width is under a fifth of its energy, and this one's width is 1.00 eV. The lowest zero that is sharp, or has little loss, is the plasmon at 16.35 eV. By axis, the lowest plasmons are: none under 8 eV (a zero at 1.69 eV is too damped) across c and 0.76 eV along c.", "Up to 8 eV, the mean ε₂ of the transitions between bands has local peaks of 9.5 at 1.7 eV and 10 at 4.7 eV. For light polarised across c, the ε₂ of the transitions between bands is already over 1 at 0.3 eV, the lowest energy that is looked at, so no onset is given. A clear window, in which it stays under 1 just above the plasmon, is looked for only where the plasmon lies under 5 eV.", "At 633 nm, by axis, ε is 3.0 + 3.8i across c and 3.6 + 11i along c. Depending on the polarisation, it reflects 19% across c and 38% along c, a contrast of 19 points.", "Between 0.5 and 5 eV, a small sphere of it in water absorbs with its most prominent peak at 1.44 eV, where its cross-section for each volume is 29 μm² per μm³ and ε is −3.1 + 3.5i for the polarisation that absorbs most. By 5 eV that cross-section has risen further, to 40. The sphere's plasmon needs ε₁ near −3.5 and a small ε₂.", "From 0.82 eV to 1.41 eV the crystal is hyperbolic: ε₁ is negative for one polarisation and positive for another, and in both larger in size than ε₂. The loss matters least at 1.08 eV, where ε is −13 + 7.6i across c and 9.0 + 1.5i along c. Its lower end is set by the positive ε₁, and just beyond it ε is 2.0 + 2.3i along c. Its upper end is set by the negative ε₁, and just beyond it ε is −3.6 + 3.6i across c."]}, "run_times": {"this_property": ["r²SCAN+rVV10 single point with independent-particle optics (16 atoms, 162 k-points, 81-point k-mesh for the optics, 247 bands, k·p interpolation between the k-points): 1.8 min on 16 vCPUs (Intel Xeon)."]}}